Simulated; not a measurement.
{"formula": "Mg2FeWO6", "space_group": "P2_1/c", "property": "altermagnetism and spin splitting", "method": {"name": "r²SCAN+U (U = 2.5 eV on Fe and 3 eV on W)", "program": "dft", "known_error": "Its classing of a given order agreed with a second analysis for all 137 antiferromagnets in our tests, so it is as sure as the calculated order and structure."}, "notes": ["In the calculated order, spins are opposed in all of the Fe–Fe pairs at 5.14 Å and in none at 5.27 Å. The real crystal's pattern can be another.", "The values leave out spin–orbit coupling.", "The remaining notes are on the crystal's structure and ground state.", "In our tests on oxides, the gap in r²SCAN with a U missed measured ones by 0.5 eV on average, and was about as often too wide as too narrow.", "r²SCAN+U can choose the wrong magnetic order, or give one to a crystal that really has none."], "caution": "The crystal's structure or ground state is in some doubt; see the notes after the results.", "structure": {"cell": {"a": 5.136, "b": 5.269, "c": 9.315, "beta": 123.26}, "sites": [["Mg", "4e", 0.2281, 0.0417, 0.7265], ["Fe", "2a", 0, 0, 0], ["W", "2d", 0.5, 0, 0.5], ["O", "4e", 0.147, 0.0982, 0.2771], ["O", "4e", 0.2257, 0.6765, 0.0444], ["O", "4e", 0.438, 0.2051, 0.0984]], "relaxed_in": "r²SCAN+U (U = 2.5 eV on Fe and 3 eV on W)", "starting_structure": "a calculated one from the Materials Project"}, "values": {"is_altermagnet": false, "largest_spin_moment_within_a_sphere_μB": 3.36, "best_other_order_less_best_altermagnet_meV_per_magnetic_atom": -4.1}, "ground_state": {"method": "r²SCAN+U", "program": "dft", "energy_above_hull_meV_per_atom": 67, "magnetic_order": "antiferromagnetic"}, "notes_on_the_results": {"notes": ["It isn't an altermagnet, since a translation takes one spin's atoms to the other's, which makes the two spins' bands the same at every k-point. Of the orders that were searched, the best altermagnet lies 4.1 meV per Fe higher. That compares the best order of each sort on the structure and k-points of the search's rougher runs, and so leaves out what each gains by relaxing.", "The remaining notes are on the crystal's structure and ground state.", "Another structure of this formula, one from the Materials Project in space group P1, lies 37 meV per atom below the crystal.", "The lowest calculated mixture of competing phases rests on the fitted energy of Fe, with which that metal's compounds are usually off by 0.1 eV for each of its atoms, and seldom by over 0.3. Alloys and other metal-rich compounds of Fe are left out in r²SCAN+U, and one of them might lower the mixture."]}}